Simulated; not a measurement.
{"formula": "SrScSi4N7", "space_group": "P6_3mc", "property": "effective masses", "method": {"name": "r²SCAN without spin–orbit coupling or phonons, as the bare bands' conductivity masses, averaged over each edge's carriers at 300 K", "program": "The DFT code and BoltzTraP2 26.3.1", "known_error": "In our tests against HSE06 with spin–orbit coupling, r²SCAN's mean masses were 8% off for the electrons of 12 semiconductors and 13% off for the holes of nine, which were mostly too light."}, "notes": ["A carrier's mass is the harmonic mean over directions.", "The distance to the next band is the least at one k-point, among the states within 0.1 eV of the edge.", "The remaining notes are on the crystal's structure and ground state.", "The gap in r²SCAN is typically 20 to 30% too narrow, by our tests."], "values": {"electron_mass_mₑ": 1.2, "electron_masses_by_direction_mₑ": {"in the ab plane": 1.1, "along c": 1.4}, "electron_density_of_states_mass_mₑ": 1.2, "effective_density_of_conduction_states_at_300_K_per_cm3": 3.4e+19, "conduction_bottom_at": "Γ", "distance_to_the_next_conduction_band_eV": 0.04, "hole_mass_mₑ": 1.9, "hole_masses_by_direction_mₑ": {"in the ab plane": 6.8, "along c": 0.77}, "hole_density_of_states_mass_mₑ": 5.6, "effective_density_of_valence_states_at_300_K_per_cm3": 3.3e+20, "valence_top_at": "M", "distance_to_the_next_valence_band_eV": 0.3}, "structure": {"cell": {"a": 5.898, "c": 9.603}, "sites": [["Sr", "2b", "1/3", "2/3", 0], ["Sc", "2b", "1/3", "2/3", 0.3727], ["Si", "2a", 0, 0, 0.4463], ["Si", "6c", 0.1736, 0.8264, 0.6826], ["N", "2a", 0, 0, 0.2546], ["N", "6c", 0.1572, 0.8428, 0.5051], ["N", "6c", 0.4921, 0.5079, 0.7393]], "relaxed_in": "r²SCAN", "starting_structure": "a calculated one from the Materials Cloud three-dimensional crystals database, as copied in the data set Massive Atomic Diversity"}, "ground_state": {"method": "r²SCAN", "program": "dft", "energy_above_hull_meV_per_atom": 0, "magnetic_order": "none"}, "run_times": {"this_property": ["r²SCAN single point with band energies (26 atoms, 48 k-points, bands at 24 k-points): 16 s on 4 vCPUs (AMD EPYC).", "r²SCAN single point with band energies, 4 runs (26 atoms, 48 k-points): from 24 s (bands at 160 k-points) to 65 s (bands at 320 k-points) on 16 vCPUs (AMD EPYC), summing to 2.8 min.", "BoltzTraP2, band interpolation and Boltzmann transport (26 atoms, 10 bands, 362 irreducible k-points): 5 s on 4 vCPUs (Intel Xeon).", "Together these used 46 vCPU-minutes."]}}